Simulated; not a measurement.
{"formula": "NaZn13", "space_group": "Fm-3c", "property": "relaxed structure and formation energy", "method": {"name": "r²SCAN", "program": "dft", "known_error": "On alloys and other crystals with few anions or none in our tests, it missed measured formation enthalpies by 0.05 eV per atom and volumes by 1.5% on average. Its competing phases and elements may have used any of our builds. Put on one zero, their energies agreed within 0.13 meV per atom in nine of ten, but about one magnetic run in fifty ended in another state."}, "notes": ["A learned potential took the relaxation's first steps, and DFT finished it. No distortion of lower symmetry was looked for, except any that an order of spins or orbitals brings, so the crystal may be unstable against one.", "The hull is built from a list of measured and predicted phases of these elements, in the same method. Most of those were relaxed by a learned potential and then loosely by DFT, which in a few left the potential's cell as it was.", "The states at the Fermi level are averaged over about 0.1 eV.", "A label such as Zn1 counts that element's sites, in the structure's order.", "The formation energy is relative to bcc Na and hcp Zn.", "Our list of phases has no other structure of this formula, so none was compared."], "caution": "Some of these results are doubtful; see the notes after them.", "values": {"formation_energy_eV_per_atom": -0.091, "energy_above_hull_meV_per_atom": 0, "cohesive_energy_eV_per_atom": 1.53, "band_gap_eV": 0.0, "states_at_fermi_level_per_eV_per_atom": 0.11, "unenhanced_sommerfeld_coefficient_mJ_per_K2_per_mol_of_atoms": 0.25, "density_g_per_cm3": 6.6, "volume_Å3_per_atom": 15.68, "magnetic_order": "none", "dimensions_of_bonding": 3, "is_polar": false, "nearest_neighbours_Å": {"Zn–Zn": 2.53, "Na–Zn": 3.51}, "neighbours": {"Na": "24 Zn at 3.51 Å", "Zn1": "12 Zn at 2.61 Å [icosahedron]", "Zn2": "10 Zn at 2.53 to 2.87 Å and 2 Na at 3.51 Å"}, "lowest_mixture_of_other_formulas": [{"formula": "NaZn11", "space_group": "I4_1/amd", "share_of_atoms": 0.857, "formation_energy_eV_per_atom": -0.073, "structure_is_from": "Alexandria"}, {"formula": "Zn", "share_of_atoms": 0.143}], "energy_above_that_mixture_meV_per_atom": -29}, "measured": ["Measured at an unlisted temperature: a = 12.284 Å (Shoemaker et al., Acta Crystallographica 5, 637, 1952; COD 2310245). The relaxed volume is 5.2% smaller. In the measured cell, the relaxed fractional coordinates put every atom within 0.01 Å of its measured place.", "Measured: volume 16.55 Å³/atom (diffraction)."], "structure": {"cell": {"a": 12.066}, "sites": [["Na", "8a", 0.25, 0.25, 0.25], ["Zn", "8b", 0, 0, 0], ["Zn", "96i", 0, 0.1191, 0.1805]], "relaxed_in": "r²SCAN", "before_relaxation": {"source": "a measured one from the Crystallography Open Database", "space_group": "Fm-3c", "cell": {"a": 12.284}, "sites": [["Na", "8a", 0.25, 0.25, 0.25], ["Zn", "8b", 0, 0, 0], ["Zn", "96i", 0, 0.1192, 0.1806]]}}, "notes_on_the_results": {"notes": ["Its volume ends 5% smaller than in the measured structure from which it began, which is beyond the usual error.", "The relaxed crystal is itself among the listed phases, one from the Materials Project, and the Materials Project or the COD lists a sample in its space group.", "No lower state came from starting with parallel spins."]}, "run_times": {"relaxation_and_ground_state": ["r²SCAN single point, 4 runs (28 atoms): from 11 s (4×4×4 k-mesh, light settings) to 22 s (4×4×4 k-mesh, spin-polarised, light settings) on 4 vCPUs (AMD EPYC), summing to 68 s.", "r²SCAN relaxation, 2 runs (28 atoms): 12 s (5×5×5 k-mesh, 5 steps) and 13 s (6×6×6 k-mesh, 3 steps) on 16 vCPUs (AMD EPYC).", "r²SCAN single point with band energies (28 atoms, 5×5×5 k-mesh, bands at 29 k-points): 13 s on 16 vCPUs (AMD EPYC).", "Together these used 15 vCPU-minutes."]}}